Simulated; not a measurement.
{"formula": "Ba2ZnTeO6", "space_group": "Fm-3m", "property": "orbital make-up of the electronic states", "method": {"name": "r²SCAN, with Löwdin's projections of the states", "program": "our DFT code", "known_error": "In our tests on 61 crystals, our DFT code and VASP agreed within 0.05 eV on a centre and 1 point on a share nine times in ten, but another choice of orbitals often changes a share by 10 to 60% of itself, and typically moves a centre by 0.1 eV, or by 0.3 for an early metal's d and 0.7 for a metal's p."}, "notes": ["Our DFT code projects the states on free atoms' orbitals, made orthogonal by Löwdin's method, and our own script averages over energy, so counts and shares are approximate.", "A shell's centre is the mean energy of the middle 80% of its filled states, over all its element's atoms, and its marks are the means around their 10% and 90% points. Its count includes its share of the bonds, so a formally empty shell has one too.", "What a shell has below the lowest energy that is counted, as in the 2s bands of N, O and F, is left out, so its count can be short.", "In our tests against measurement (in arXiv:1505.05245 and arXiv:2007.11150), r²SCAN put the d states of Zn and Cd 1.6 to 3.2 eV too high.", "Energies are from the valence-band top, and states are counted down to −12 eV, or −17 for Ba 5p, Zn 3d and Te 5s. A shell may have gaps between its marks, so its centre is a mean and needn't be a level. Weight in a distant band can pull a mark far out, and the centre too.", "The shares of the highest filled and the lowest empty state are means over any states that are degenerate with them. Those within 0.3 eV can differ, since a flatter band nearby can outweigh that state.", "The empty d shell of Ba is projected on for the shares, and not for the counts.", "The d shell of Ba is wide enough to take in part of the neighbours' states, so its weight in the filled states can be too high.", "These states are calculated without spin–orbit coupling, which would split Ba 5p and Te 5p.", "The remaining notes are on the crystal's structure and ground state.", "The gap of an oxide of Zn, Cd, In or tetravalent Sn in r²SCAN is often half the real one."], "caution": "Some of these results are doubtful; see the notes after them.", "structure": {"cell": {"a": 8.148}, "sites": [["Ba", "8c", 0.25, 0.25, 0.25], ["Zn", "4a", 0, 0, 0], ["Te", "4b", 0.5, 0.5, 0.5], ["O", "24e", 0.2617, 0, 0]], "relaxed_in": "r²SCAN", "starting_structure": "a calculated one from the Materials Project"}, "values": {"filled_shells": {"Ba 5p": {"electrons_per_atom": 5.9, "centre_eV": -10.08, "lower_mark_eV": -10.4, "upper_mark_eV": -8.6}, "Zn 3d": {"electrons_per_atom": 9.9, "centre_eV": -4.63, "lower_mark_eV": -5.6, "upper_mark_eV": -2.8}, "Te 5s": {"electrons_per_atom": 0.7, "centre_eV": -9.28, "lower_mark_eV": -10.1, "upper_mark_eV": -7.4}, "Te 5p": {"electrons_per_atom": 1.2, "centre_eV": -5.13, "lower_mark_eV": -6.2, "upper_mark_eV": -2.6}, "O 2p": {"electrons_per_atom": 5.2, "centre_eV": -1.89, "lower_mark_eV": -5.8, "upper_mark_eV": -0.4}}, "shares_within_0.3_eV_of_the_valence_band_top_percent": {"O 2p": 96, "Ba 5d": 1, "the rest": 2}, "shares_within_0.3_eV_of_the_conduction_band_bottom_percent": {"Te 5s": 26, "O 2p": 21, "the rest": 54}, "shares_of_the_highest_filled_state_percent": {"O 2p": 99, "the rest": 1}, "shares_of_the_lowest_empty_state_percent": {"Te 5s": 26, "O 2p": 16, "the rest": 58}}, "ground_state": {"method": "r²SCAN", "program": "our DFT code", "energy_above_hull_meV_per_atom": 0, "magnetic_order": "none"}, "notes_on_the_results": {"notes": ["The highest energy at which Ba 5p holds most of the states is −9.75 eV, with no empty range between that and the next filled states.", "The rest of the states lies in shells that aren't named, such as most elements' outer s, or in no orbital, as between the atoms. At the conduction-band bottom it is so large that the named shells are a poor description. Most metals' empty p shells aren't projected on, so their neighbours' counts and shares take in part of that weight."]}, "run_times": {"this_property": ["Our DFT code, r²SCAN single point with density of states, 2 runs (10 atoms, 6×6×6 k-mesh, 12×12×12 k-mesh for the density of states): 5 to 6 s each on 16 vCPUs (AMD EPYC).", "Of these, the runs added for the analysis of the shells used 80 vCPU-seconds.", "Of these, the runs added for the analysis of the band edges used 96 vCPU-seconds."]}}